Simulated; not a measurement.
{"series": "A molecule breaks one of a surface atom's bonds (the etchant: H₂O; the surface: Si₀.₅Ge₀.₅(100)-(2×1), with one H on each dimer atom; the site: 3; the bond: to *Si (a back bond); the atom's end groups: (OH); the atom's bonds to the solid: 3)", "what_changes": "the proton's relay", "about": "These values are gathered from the members' own records, and the series may have further members that aren't given here. A pair of members is compared in the methods that have both. The methods disagree on it if two put it in opposite orders, each by more than any stated margin, and it's otherwise too close to tell if one is within that margin. Signs are counted likewise. A percentage is null where the mean size is within the margin. Agreement between methods doesn't show that they're right.", "quantities": [{"quantity": "the barrier from the lowest earlier minimum on the surface to the saddle, in eV", "methods_and_checks": ["Plane-wave PAW DFT on slabs in VASP 6.6.1, with no zero-point terms. A learned potential proposed the structures, r²SCAN+rVV10 converged them, and any other method is a single point on those. Where 17 saddles from the same search were set against experiments, mostly for small molecules on silicon and metals, r²SCAN+rVV10's energy from the gas was off by 0.38 eV on average (70% of their mean size), and too low in 16. Against seven measured activation energies of eliminations from silanes, halodisilanes and germanes in the gas, r²SCAN+rVV10 with zero-point terms was off by 0.18 eV on average (8%), and missed our mark on the changes between like reactions (0.28 eV off, or about 100% of their mean size). On those molecules ωB97M-V (7%) and CCSD(T) (5%) met our marks. The highest step of one atom's removal didn't predict the measured activation energies of eight whole etches of Si and SiO₂, and missed our mark. Three of those, all by halogens or their atoms, had a stage for which no path to a stable product was found, and the other five were off by 0.8 eV on average (about 80%). These checks, and any counts of repeated searches, are from calculations in our DFT code, another code. The quickest 26 of 28 steps that were searched afresh in both codes had the same sort of outcome, though in one a search found only a part of the path. Their r²SCAN+rVV10 barriers and other energies differed by a mean 0.018 eV (under 2%), and by at most 0.05 eV but for two reaction energies (0.13 and 0.28 eV), whose searches probably found different products. The other 2 weren't compared. RPBE has no dispersion term, so can put a state that dispersion binds, as it does a large adsorbed molecule, far too high. The methods' agreement is therefore also counted without it. A value “on a cluster” is a hybrid's on the slab, corrected to the named method on a cluster that is cut from it, and so isn't independent of that hybrid's."], "members": [{"member": "H₂O", "note": "Its own record lists a doubt.", "r²SCAN+rVV10": 2.06, "HSE06-D3(BJ)": 2.2, "rev-vdW-DF2": 1.94, "RPBE": 2.09, "ωB97M-V on a cluster": 2.34}, {"member": "none", "note": "Its own record lists a doubt.", "r²SCAN+rVV10": 1.77, "HSE06-D3(BJ)": 1.85, "rev-vdW-DF2": 1.7, "RPBE": 1.72, "ωB97M-V on a cluster": 1.93}], "agreement": {"margin": 0.03, "all methods but RPBE and ωB97M-V on a cluster": {"on_each_member's_sign": {"agree": 2, "disagree": 0}, "on_each_pair's_order": {"agree": 1, "disagree": 0}}, "all methods": {"on_each_member's_sign": {"agree": 2, "disagree": 0}, "on_each_pair's_order": {"agree": 1, "disagree": 0}}, "HSE06-D3(BJ) against r²SCAN+rVV10": {"on_each_member's_sign": {"agree": 2, "disagree": 0}, "on_each_pair's_order": {"agree": 1, "disagree": 0}, "mean_difference": 0.11, "mean_absolute_difference_as_percent_of_the_mean_size": 5.7, "mean_absolute_difference_in_changes_between_members_as_percent_of_their_mean_size": 20.7}, "rev-vdW-DF2 against r²SCAN+rVV10": {"on_each_member's_sign": {"agree": 2, "disagree": 0}, "on_each_pair's_order": {"agree": 1, "disagree": 0}, "mean_difference": -0.095, "mean_absolute_difference_as_percent_of_the_mean_size": 5.0, "mean_absolute_difference_in_changes_between_members_as_percent_of_their_mean_size": 17.2}, "RPBE against r²SCAN+rVV10": {"on_each_member's_sign": {"agree": 2, "disagree": 0}, "on_each_pair's_order": {"agree": 1, "disagree": 0}, "mean_difference": -0.01, "mean_absolute_difference_as_percent_of_the_mean_size": 2.1, "mean_absolute_difference_in_changes_between_members_as_percent_of_their_mean_size": 27.6}, "ωB97M-V on a cluster against r²SCAN+rVV10": {"on_each_member's_sign": {"agree": 2, "disagree": 0}, "on_each_pair's_order": {"agree": 1, "disagree": 0}, "mean_difference": 0.22, "mean_absolute_difference_as_percent_of_the_mean_size": 11.5, "mean_absolute_difference_in_changes_between_members_as_percent_of_their_mean_size": 41.4}}}, {"quantity": "the largest rise on the whole way from the reactants to the products, any desorption included, in eV", "methods_and_checks": ["Plane-wave PAW DFT on slabs in VASP 6.6.1, with no zero-point terms. A learned potential proposed the structures, r²SCAN+rVV10 converged them, and any other method is a single point on those. Where 17 saddles from the same search were set against experiments, mostly for small molecules on silicon and metals, r²SCAN+rVV10's energy from the gas was off by 0.38 eV on average (70% of their mean size), and too low in 16. Against seven measured activation energies of eliminations from silanes, halodisilanes and germanes in the gas, r²SCAN+rVV10 with zero-point terms was off by 0.18 eV on average (8%), and missed our mark on the changes between like reactions (0.28 eV off, or about 100% of their mean size). On those molecules ωB97M-V (7%) and CCSD(T) (5%) met our marks. The highest step of one atom's removal didn't predict the measured activation energies of eight whole etches of Si and SiO₂, and missed our mark. Three of those, all by halogens or their atoms, had a stage for which no path to a stable product was found, and the other five were off by 0.8 eV on average (about 80%). These checks, and any counts of repeated searches, are from calculations in our DFT code, another code. The quickest 26 of 28 steps that were searched afresh in both codes had the same sort of outcome, though in one a search found only a part of the path. Their r²SCAN+rVV10 barriers and other energies differed by a mean 0.018 eV (under 2%), and by at most 0.05 eV but for two reaction energies (0.13 and 0.28 eV), whose searches probably found different products. The other 2 weren't compared. RPBE has no dispersion term, so can put a state that dispersion binds, as it does a large adsorbed molecule, far too high. The methods' agreement is therefore also counted without it. A value “on a cluster” is a hybrid's on the slab, corrected to the named method on a cluster that is cut from it, and so isn't independent of that hybrid's."], "members": [{"member": "H₂O", "note": "Its own record lists a doubt.", "r²SCAN+rVV10": 2.06, "HSE06-D3(BJ)": 2.2, "rev-vdW-DF2": 1.94, "RPBE": 2.09, "ωB97M-V on a cluster": 2.34}, {"member": "none", "note": "Its own record lists a doubt.", "r²SCAN+rVV10": 1.77, "HSE06-D3(BJ)": 1.85, "rev-vdW-DF2": 1.7, "RPBE": 1.72, "ωB97M-V on a cluster": 1.93}], "agreement": {"margin": 0.03, "all methods but RPBE and ωB97M-V on a cluster": {"on_each_member's_sign": {"agree": 2, "disagree": 0}, "on_each_pair's_order": {"agree": 1, "disagree": 0}}, "all methods": {"on_each_member's_sign": {"agree": 2, "disagree": 0}, "on_each_pair's_order": {"agree": 1, "disagree": 0}}, "HSE06-D3(BJ) against r²SCAN+rVV10": {"on_each_member's_sign": {"agree": 2, "disagree": 0}, "on_each_pair's_order": {"agree": 1, "disagree": 0}, "mean_difference": 0.11, "mean_absolute_difference_as_percent_of_the_mean_size": 5.7, "mean_absolute_difference_in_changes_between_members_as_percent_of_their_mean_size": 20.7}, "rev-vdW-DF2 against r²SCAN+rVV10": {"on_each_member's_sign": {"agree": 2, "disagree": 0}, "on_each_pair's_order": {"agree": 1, "disagree": 0}, "mean_difference": -0.095, "mean_absolute_difference_as_percent_of_the_mean_size": 5.0, "mean_absolute_difference_in_changes_between_members_as_percent_of_their_mean_size": 17.2}, "RPBE against r²SCAN+rVV10": {"on_each_member's_sign": {"agree": 2, "disagree": 0}, "on_each_pair's_order": {"agree": 1, "disagree": 0}, "mean_difference": -0.01, "mean_absolute_difference_as_percent_of_the_mean_size": 2.1, "mean_absolute_difference_in_changes_between_members_as_percent_of_their_mean_size": 27.6}, "ωB97M-V on a cluster against r²SCAN+rVV10": {"on_each_member's_sign": {"agree": 2, "disagree": 0}, "on_each_pair's_order": {"agree": 1, "disagree": 0}, "mean_difference": 0.22, "mean_absolute_difference_as_percent_of_the_mean_size": 11.5, "mean_absolute_difference_in_changes_between_members_as_percent_of_their_mean_size": 41.4}}}, {"quantity": "the saddle's energy from the gas, in eV", "methods_and_checks": ["Plane-wave PAW DFT on slabs in VASP 6.6.1, with no zero-point terms. A learned potential proposed the structures, r²SCAN+rVV10 converged them, and any other method is a single point on those. Where 17 saddles from the same search were set against experiments, mostly for small molecules on silicon and metals, r²SCAN+rVV10's energy from the gas was off by 0.38 eV on average (70% of their mean size), and too low in 16. Against seven measured activation energies of eliminations from silanes, halodisilanes and germanes in the gas, r²SCAN+rVV10 with zero-point terms was off by 0.18 eV on average (8%), and missed our mark on the changes between like reactions (0.28 eV off, or about 100% of their mean size). On those molecules ωB97M-V (7%) and CCSD(T) (5%) met our marks. The highest step of one atom's removal didn't predict the measured activation energies of eight whole etches of Si and SiO₂, and missed our mark. Three of those, all by halogens or their atoms, had a stage for which no path to a stable product was found, and the other five were off by 0.8 eV on average (about 80%). These checks, and any counts of repeated searches, are from calculations in our DFT code, another code. The quickest 26 of 28 steps that were searched afresh in both codes had the same sort of outcome, though in one a search found only a part of the path. Their r²SCAN+rVV10 barriers and other energies differed by a mean 0.018 eV (under 2%), and by at most 0.05 eV but for two reaction energies (0.13 and 0.28 eV), whose searches probably found different products. The other 2 weren't compared. RPBE has no dispersion term, so can put a state that dispersion binds, as it does a large adsorbed molecule, far too high. The methods' agreement is therefore also counted without it. A value “on a cluster” is a hybrid's on the slab, corrected to the named method on a cluster that is cut from it, and so isn't independent of that hybrid's."], "members": [{"member": "H₂O", "note": "Its own record lists a doubt.", "r²SCAN+rVV10": 1.03, "HSE06-D3(BJ)": 1.3, "rev-vdW-DF2": 1.04, "RPBE": 2.02, "ωB97M-V on a cluster": 1.42}, {"member": "none", "note": "Its own record lists a doubt.", "r²SCAN+rVV10": 1.26, "HSE06-D3(BJ)": 1.39, "rev-vdW-DF2": 1.24, "RPBE": 1.71, "ωB97M-V on a cluster": 1.44}], "agreement": {"margin": 0.03, "all methods but RPBE and ωB97M-V on a cluster": {"on_each_member's_sign": {"agree": 2, "disagree": 0}, "on_each_pair's_order": {"agree": 1, "disagree": 0}}, "all methods": {"on_each_member's_sign": {"agree": 2, "disagree": 0}, "on_each_pair's_order": {"agree": 0, "disagree": 1}}, "HSE06-D3(BJ) against r²SCAN+rVV10": {"on_each_member's_sign": {"agree": 2, "disagree": 0}, "on_each_pair's_order": {"agree": 1, "disagree": 0}, "mean_difference": 0.2, "mean_absolute_difference_as_percent_of_the_mean_size": 17.5, "mean_absolute_difference_in_changes_between_members_as_percent_of_their_mean_size": 60.9}, "rev-vdW-DF2 against r²SCAN+rVV10": {"on_each_member's_sign": {"agree": 2, "disagree": 0}, "on_each_pair's_order": {"agree": 1, "disagree": 0}, "mean_difference": -0.005, "mean_absolute_difference_as_percent_of_the_mean_size": 1.3, "mean_absolute_difference_in_changes_between_members_as_percent_of_their_mean_size": 13.0}, "RPBE against r²SCAN+rVV10": {"on_each_member's_sign": {"agree": 2, "disagree": 0}, "on_each_pair's_order": {"agree": 0, "disagree": 1}, "mean_difference": 0.72, "mean_absolute_difference_as_percent_of_the_mean_size": 62.9, "mean_absolute_difference_in_changes_between_members_as_percent_of_their_mean_size": 234.8}, "ωB97M-V on a cluster against r²SCAN+rVV10": {"on_each_member's_sign": {"agree": 2, "disagree": 0}, "on_each_pair's_order": {"agree": 0, "disagree": 0, "too_close_to_tell": 1}, "mean_difference": 0.285, "mean_absolute_difference_as_percent_of_the_mean_size": 24.9, "mean_absolute_difference_in_changes_between_members_as_percent_of_their_mean_size": 91.3}}}, {"quantity": "the adsorption energy, in eV", "methods_and_checks": ["Plane-wave PAW DFT on slabs in VASP 6.6.1, with no zero-point terms. A learned potential proposed the structures, r²SCAN+rVV10 converged them, and any other method is a single point on those. Where 17 saddles from the same search were set against experiments, mostly for small molecules on silicon and metals, r²SCAN+rVV10's energy from the gas was off by 0.38 eV on average (70% of their mean size), and too low in 16. Against seven measured activation energies of eliminations from silanes, halodisilanes and germanes in the gas, r²SCAN+rVV10 with zero-point terms was off by 0.18 eV on average (8%), and missed our mark on the changes between like reactions (0.28 eV off, or about 100% of their mean size). On those molecules ωB97M-V (7%) and CCSD(T) (5%) met our marks. The highest step of one atom's removal didn't predict the measured activation energies of eight whole etches of Si and SiO₂, and missed our mark. Three of those, all by halogens or their atoms, had a stage for which no path to a stable product was found, and the other five were off by 0.8 eV on average (about 80%). These checks, and any counts of repeated searches, are from calculations in our DFT code, another code. The quickest 26 of 28 steps that were searched afresh in both codes had the same sort of outcome, though in one a search found only a part of the path. Their r²SCAN+rVV10 barriers and other energies differed by a mean 0.018 eV (under 2%), and by at most 0.05 eV but for two reaction energies (0.13 and 0.28 eV), whose searches probably found different products. The other 2 weren't compared. RPBE has no dispersion term, so can put a state that dispersion binds, as it does a large adsorbed molecule, far too high. The methods' agreement is therefore also counted without it. A value “on a cluster” is a hybrid's on the slab, corrected to the named method on a cluster that is cut from it, and so isn't independent of that hybrid's."], "members": [{"member": "H₂O", "note": "Its own record lists a doubt.", "r²SCAN+rVV10": -1.03, "HSE06-D3(BJ)": -0.9, "rev-vdW-DF2": -0.9, "RPBE": -0.07, "ωB97M-V on a cluster": -0.92}, {"member": "none", "note": "Its own record lists a doubt.", "r²SCAN+rVV10": -0.5, "HSE06-D3(BJ)": -0.46, "rev-vdW-DF2": -0.45, "RPBE": -0.01, "ωB97M-V on a cluster": -0.49}], "agreement": {"margin": 0.03, "all methods but RPBE and ωB97M-V on a cluster": {"on_each_member's_sign": {"agree": 2, "disagree": 0}, "on_each_pair's_order": {"agree": 1, "disagree": 0}}, "all methods": {"on_each_member's_sign": {"agree": 1, "disagree": 0, "too_close_to_tell": 1}, "on_each_pair's_order": {"agree": 1, "disagree": 0}}, "HSE06-D3(BJ) against r²SCAN+rVV10": {"on_each_member's_sign": {"agree": 2, "disagree": 0}, "on_each_pair's_order": {"agree": 1, "disagree": 0}, "mean_difference": 0.085, "mean_absolute_difference_as_percent_of_the_mean_size": 11.1, "mean_absolute_difference_in_changes_between_members_as_percent_of_their_mean_size": 17.0}, "rev-vdW-DF2 against r²SCAN+rVV10": {"on_each_member's_sign": {"agree": 2, "disagree": 0}, "on_each_pair's_order": {"agree": 1, "disagree": 0}, "mean_difference": 0.09, "mean_absolute_difference_as_percent_of_the_mean_size": 11.8, "mean_absolute_difference_in_changes_between_members_as_percent_of_their_mean_size": 15.1}, "RPBE against r²SCAN+rVV10": {"on_each_member's_sign": {"agree": 1, "disagree": 0, "too_close_to_tell": 1}, "on_each_pair's_order": {"agree": 1, "disagree": 0}, "mean_difference": 0.725, "mean_absolute_difference_as_percent_of_the_mean_size": 94.8, "mean_absolute_difference_in_changes_between_members_as_percent_of_their_mean_size": 88.7}, "ωB97M-V on a cluster against r²SCAN+rVV10": {"on_each_member's_sign": {"agree": 2, "disagree": 0}, "on_each_pair's_order": {"agree": 1, "disagree": 0}, "mean_difference": 0.06, "mean_absolute_difference_as_percent_of_the_mean_size": 7.8, "mean_absolute_difference_in_changes_between_members_as_percent_of_their_mean_size": 18.9}}}, {"quantity": "the reaction energy, in eV", "methods_and_checks": ["Plane-wave PAW DFT on slabs in VASP 6.6.1, with no zero-point terms. A learned potential proposed the structures, r²SCAN+rVV10 converged them, and any other method is a single point on those. Where 17 saddles from the same search were set against experiments, mostly for small molecules on silicon and metals, r²SCAN+rVV10's energy from the gas was off by 0.38 eV on average (70% of their mean size), and too low in 16. Against seven measured activation energies of eliminations from silanes, halodisilanes and germanes in the gas, r²SCAN+rVV10 with zero-point terms was off by 0.18 eV on average (8%), and missed our mark on the changes between like reactions (0.28 eV off, or about 100% of their mean size). On those molecules ωB97M-V (7%) and CCSD(T) (5%) met our marks. The highest step of one atom's removal didn't predict the measured activation energies of eight whole etches of Si and SiO₂, and missed our mark. Three of those, all by halogens or their atoms, had a stage for which no path to a stable product was found, and the other five were off by 0.8 eV on average (about 80%). These checks, and any counts of repeated searches, are from calculations in our DFT code, another code. The quickest 26 of 28 steps that were searched afresh in both codes had the same sort of outcome, though in one a search found only a part of the path. Their r²SCAN+rVV10 barriers and other energies differed by a mean 0.018 eV (under 2%), and by at most 0.05 eV but for two reaction energies (0.13 and 0.28 eV), whose searches probably found different products. The other 2 weren't compared. RPBE has no dispersion term, so can put a state that dispersion binds, as it does a large adsorbed molecule, far too high. The methods' agreement is therefore also counted without it. A value “on a cluster” is a hybrid's on the slab, corrected to the named method on a cluster that is cut from it, and so isn't independent of that hybrid's. A relay comes back unchanged, so it can't change this energy. Any differences here only show which forms of the surface and the product each case's search found."], "members": [{"member": "H₂O", "note": "Its own record lists a doubt.", "r²SCAN+rVV10": 0.27, "HSE06-D3(BJ)": 0.45, "rev-vdW-DF2": 0.32, "RPBE": 0.75, "ωB97M-V on a cluster": 0.31}, {"member": "none", "note": "Its own record lists a doubt.", "r²SCAN+rVV10": 0.27, "HSE06-D3(BJ)": 0.44, "rev-vdW-DF2": 0.3, "RPBE": 0.73, "ωB97M-V on a cluster": 0.29}], "agreement": {"margin": 0.03, "all methods but RPBE and ωB97M-V on a cluster": {"on_each_member's_sign": {"agree": 2, "disagree": 0}, "on_each_pair's_order": {"agree": 0, "disagree": 0, "too_close_to_tell": 1}}, "all methods": {"on_each_member's_sign": {"agree": 2, "disagree": 0}, "on_each_pair's_order": {"agree": 0, "disagree": 0, "too_close_to_tell": 1}}, "HSE06-D3(BJ) against r²SCAN+rVV10": {"on_each_member's_sign": {"agree": 2, "disagree": 0}, "on_each_pair's_order": {"agree": 0, "disagree": 0, "too_close_to_tell": 1}, "mean_difference": 0.175, "mean_absolute_difference_as_percent_of_the_mean_size": 64.8, "mean_absolute_difference_in_changes_between_members_as_percent_of_their_mean_size": null}, "rev-vdW-DF2 against r²SCAN+rVV10": {"on_each_member's_sign": {"agree": 2, "disagree": 0}, "on_each_pair's_order": {"agree": 0, "disagree": 0, "too_close_to_tell": 1}, "mean_difference": 0.04, "mean_absolute_difference_as_percent_of_the_mean_size": 14.8, "mean_absolute_difference_in_changes_between_members_as_percent_of_their_mean_size": null}, "RPBE against r²SCAN+rVV10": {"on_each_member's_sign": {"agree": 2, "disagree": 0}, "on_each_pair's_order": {"agree": 0, "disagree": 0, "too_close_to_tell": 1}, "mean_difference": 0.47, "mean_absolute_difference_as_percent_of_the_mean_size": 174.1, "mean_absolute_difference_in_changes_between_members_as_percent_of_their_mean_size": null}, "ωB97M-V on a cluster against r²SCAN+rVV10": {"on_each_member's_sign": {"agree": 2, "disagree": 0}, "on_each_pair's_order": {"agree": 0, "disagree": 0, "too_close_to_tell": 1}, "mean_difference": 0.03, "mean_absolute_difference_as_percent_of_the_mean_size": 11.1, "mean_absolute_difference_in_changes_between_members_as_percent_of_their_mean_size": null}}}]}